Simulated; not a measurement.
{"formula": "CoRuIr", "space_group": "Imm2", "property": "Mössbauer parameters", "of": {"nucleus": "99Ru"}, "method": {"name": "r²SCAN", "program": "dft", "known_error": "In our tests its isomer shifts missed 11 measured ones by 0.06 mm/s on average, of a range of 1.9."}, "notes": ["The parameters are for atoms at rest. Velocities are for the γ ray of 89.4 keV. The coupling is eQVzz, for the excited level's tabulated quadrupole moment Q of +231 mb (Stone, IAEA, INDC(NDS)-0833, 2021).", "The hyperfine field rests on the calculated magnetic order, leaves out its orbital and dipolar parts, which can be as large, and isn't given as a value. In our tests on two oxides, with parallel spins, it was 0.9 and 2.9 times the measured one.", "The isomer shift is against Ru metal, from the density at the nucleus by a straight line that is fitted to the measured shifts of 11 sites. Four of those are complex ions, which we calculated in salts of our own choice. We haven't compared this nucleus's calculated couplings with measured ones.", "Spin–orbit coupling is left out, which can move the gradients at and beside Ir. In our tests it moved some heavy elements' by next to nothing, and Bi's in Bi₂Se₃ by over half.", "The gradients are those of the magnetic state, whose order, uneven filling of the orbitals or slight distortion can give a site a gradient or an asymmetry that the structure's symmetry forbids.", "The remaining notes are on the crystal's structure and ground state.", "r²SCAN puts the magnetic metals Cr, Fe and Co too low in energy beside many of their compounds, so one that has been made can seem unstable, most of all where that element is among its competing phases.", "r²SCAN can give a metal moments that are too large, or that the real one lacks, and can choose the wrong order."], "values": {"sites": {"Ru": {"isomer_shift_mm_per_s": -0.04, "quadrupole_coupling_mm_per_s": -0.1, "Vzz_1e21_V_per_m2": -1.32, "asymmetry": 0.24, "Vzz_axis": "along a (towards a neighbouring Ru)", "contact_hyperfine_field_T": null}}}, "structure": {"cell": {"a": 2.668, "b": 3.68, "c": 7.862}, "sites": [["Co", "2a", 0, 0, 0], ["Ru", "2a", 0, 0, 0.3361], ["Ir", "2a", 0, 0, 0.6659]], "relaxed_in": "r²SCAN", "starting_structure": "a calculated one from the Alexandria database"}, "ground_state": {"method": "r²SCAN", "program": "dft", "energy_above_hull_meV_per_atom": 114, "magnetic_order": "ferromagnetic"}, "notes_on_the_results": {"notes": ["At Ru the calculation gives a contact hyperfine field of −12.8 T, counted as positive along the crystal's net spin moment.", "By Löwdin's projections, Ru's d orbitals hold 7.27 electrons, and dxy + dx²−y² − (dxz + dyz)/2 − dz² is −0.02, with z along the axis of Vzz. These counts move charge from anions to cations, so they compare only between sites with like neighbours, and to about 0.03 electron. A positive imbalance makes Vzz more positive, but uneven p orbitals, which aren't counted, often outweigh it."]}, "run_times": {"this_property": ["r²SCAN single point with electric field gradients, 2 runs (3 atoms, spin-polarised): 2.4 min (10,368 k-points) and 2.7 min (24,696 k-points) on 16 vCPUs (Intel Xeon).", "r²SCAN single point (3 atoms, 6,400 k-points, spin-polarised): 77 s on 16 vCPUs (Intel Xeon).", "Together these used 1.7 vCPU-hours."]}}